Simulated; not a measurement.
{"formula": "Y6Pd2Si", "space_group": "P-62m", "property": "electric field gradients and quadrupole couplings", "method": {"name": "r²SCAN", "program": "our DFT code", "known_error": "These runs use our DFT code's usual PAW data, as the ground state did."}, "notes": ["The gradients are for atoms at rest. Vzz is the tensor's principal value of largest size. A coupling is the size of eQVzz/h, for the isotope's tabulated quadrupole moment Q (Stone, IAEA, INDC(NDS)-0833, 2021). A site's number counts its element's sites in the structure's order.", "The gradients are those of the magnetic state, whose order, uneven filling of the orbitals or slight distortion can give a site a gradient or an asymmetry that the structure's symmetry forbids. Where it makes a site's atoms differ, the largest is given. An NQR line leaves out the hyperfine field of that order, which would split it.", "The remaining notes are on the crystal's structure and ground state.", "r²SCAN can give a metal moments that are too large, or that the real one lacks, and can choose the wrong order."], "caution": "Some of these results are doubtful; see the notes after them.", "structure": {"cell": {"a": 7.776, "c": 4.393}, "sites": [["Y", "3f", 0.2626, 0, 0], ["Y", "3g", 0.6024, 0, 0.5], ["Pd", "2c", "1/3", "2/3", 0], ["Si", "1b", 0, 0, 0.5]], "relaxed_in": "r²SCAN", "starting_structure": "a calculated one from the Open Quantum Materials Database"}, "values": {"sites": {"Y1": {"Vzz_1e21_V_per_m2": -4.18, "asymmetry": 0.35}, "Y2": {"Vzz_1e21_V_per_m2": 2.78, "asymmetry": 0.69}, "Pd": {"Vzz_1e21_V_per_m2": -4.24, "asymmetry": 0.0, "Vzz_axis": "along c", "isotope": "105Pd", "quadrupole_coupling_size_MHz": 67.7, "highest_NQR_line_MHz": 20.3}, "Si": {"Vzz_1e21_V_per_m2": -1.34, "asymmetry": 0.0}}}, "ground_state": {"method": "r²SCAN", "program": "our DFT code", "energy_above_hull_meV_per_atom": 98, "magnetic_order": "antiferromagnetic"}, "notes_on_the_results": {"notes": ["By Löwdin's projections in our DFT code, Pd's d orbitals hold 9.31 electrons, and dxy + dx²−y² − (dxz + dyz)/2 − dz² is −0.03, with z along the axis of Vzz. These counts move charge from anions to cations, so they compare only between sites with like neighbours, and to about 0.03 electron. A positive imbalance makes Vzz more positive, but uneven p orbitals, which aren't counted, often outweigh it.", "The gradient at Pd is what is left of large parts that cancel. In our repeats of gradients over 0.3 × 10²¹ V/m² that passed our other checks, our DFT code's and VASP's sizes differed by over a quarter at 3 of 36 sites of Pd.", "At Y1, Y2 and Si, a coarser mesh of k-points may change the gradient by up to a quarter, or by 0.04 × 10²¹ V/m² where it is small."]}, "run_times": {"this_property": ["Our DFT code, r²SCAN single point with electric field gradients (18 atoms, 8×8×8 k-mesh, spin-polarised): 5.3 min on 16 vCPUs (Intel Xeon).", "Our DFT code, r²SCAN single point with electric field gradients on a coarser k-mesh as a check (18 atoms, 294 k-points, spin-polarised): 12 min on 4 vCPUs (Intel Xeon).", "Our DFT code, r²SCAN single point, 2 runs (18 atoms, 294 k-points, spin-polarised): 44 s to 1.8 min each on 16 vCPUs.", "Together these used 2.9 vCPU-hours."]}}